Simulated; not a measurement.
{"formula": "Au10In3", "space_group": "P6_3/m", "property": "Bader charges", "method": {"name": "r²SCAN, with Bader's analysis of the density", "program": "our DFT code", "known_error": "In our tests on over 100 crystals, our DFT code's and VASP's mean charges of an element differed by 0.01 e in the median, and by about 0.3 e at most, in perchlorates, where our DFT code's match a calculation with all the electrons."}, "notes": ["Sites are numbered by element in the order of the structure's list, and are given only where an element's atoms differ by 0.05 e or more.", "A Bader charge is not an oxidation state: in a salt it's usually smaller, and in an alloy it also counts how the atoms share the space.", "Our own script averages the atoms' charges, and gives any maximum of the density on a bond between two like atoms of a non-metal or metalloid to those atoms.", "Electrons between the atoms, as in an electride, count as an atom's unless the density has a maximum there.", "The values leave out spin–orbit coupling."], "values": {"mean_charges_e": {"Au": -0.28, "In": 0.95}, "charges_of_unlike_sites_e": {"Au1": -0.26, "Au2": -0.32, "Au3": -0.3, "Au4": -0.24}, "mean_basin_volumes_Å3": {"Au": 19.2, "In": 15.2}}, "structure": {"cell": {"a": 10.635, "c": 4.849}, "sites": [["Au", "2c", "1/3", "2/3", 0.25], ["Au", "6h", 0.0239, 0.4347, 0.25], ["Au", "6h", 0.1781, 0.0506, 0.25], ["Au", "6h", 0.4856, 0.2783, 0.25], ["In", "6h", 0.1038, 0.7411, 0.25]], "relaxed_in": "r²SCAN", "starting_structure": "a measured one from the Crystallography Open Database"}, "ground_state": {"method": "r²SCAN", "program": "our DFT code", "energy_above_hull_meV_per_atom": 0, "magnetic_order": "none"}, "run_times": {"this_property": ["Our DFT code, r²SCAN single point with Bader charges (26 atoms, 250 k-points): 26 s on 16 vCPUs (AMD EPYC)."]}}